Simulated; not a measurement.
{"formula": "HgFeHF6", "space_group": "P1", "property": "band gap", "method": {"name": "HSE06, without phonons or spin–orbit coupling, but for the values that name the coupling", "program": "dft", "known_error": "In our tests on 44 magnetic insulators of 3d metals, HSE06 missed the measured gap, mostly an edge of absorption, by 0.7 eV on average, and was usually too wide."}, "notes": ["Whether the gap is direct is judged in the zone of the magnetic cell, which is twice as large as the crystal's primitive cell and folds its bands.", "Excitations within a partly filled d shell can absorb light far below this gap.", "That is with the moments along c, and is only an estimate, since a magnet's band edges may be other states in the two methods.", "The remaining notes are on the crystal's structure and ground state.", "r²SCAN+U can choose the wrong magnetic order, or give one to a crystal that really has none."], "structure": {"cell": {"a": 4.718, "b": 5.051, "c": 5.189, "alpha": 91.93, "beta": 113.26, "gamma": 91.92}, "sites": [["Hg", "1a", 0, 0, 0], ["Fe", "1a", 0.3388, 0.4671, 0.6517], ["H", "1a", 0.8023, 0.7088, 0.4515], ["F", "1a", -0.0005, 0.2538, 0.636], ["F", "1a", 0.3218, 0.7233, 0.9303], ["F", "1a", 0.3369, 0.2816, 0.3307], ["F", "1a", 0.6224, 0.2735, 0.9354], ["F", "1a", 0.635, 0.7312, 0.5961], ["F", "1a", 0.9711, 0.7007, 0.3694]], "relaxed_in": "r²SCAN+U (U = 2.5 eV on Fe)", "starting_structure": "a calculated one from the Alexandria database"}, "values": {"band_gap_eV": 4.45, "gap_type": "indirect", "least_direct_gap_eV": 4.68, "band_gap_with_spin_orbit_eV": 4.38, "sizes_of_the_largest_moments_within_atomic_spheres_μB": {"Fe": 4.04, "F": 0.12}}, "ground_state": {"method": "r²SCAN+U", "program": "dft", "energy_above_hull_meV_per_atom": 68, "band_gap_eV": 3.1, "band_gap_with_spin_orbit_eV": 3.03, "magnetic_order": "antiferromagnetic"}, "notes_on_the_results": {"notes": ["The gap with spin–orbit coupling is HSE06's, less the 0.07 eV that the coupling takes from the gap in r²SCAN+U on this structure."]}, "run_times": {"this_property": ["HSE06 single point with band energies (18 atoms, 24 k-points, bands at 6 k-points, spin-polarised): 63 s on 16 vCPUs (Intel Xeon)."]}}